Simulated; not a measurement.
{"formula": "BiCoTeO6", "space_group": "P-31c", "property": "electric field gradients and quadrupole couplings", "method": {"name": "r²SCAN+U (U = 2.3 eV on Co)", "program": "dft", "known_error": "In our tests on 74 crystals, none a known magnet or with a U, 83 quadrupole couplings lay typically 10% from the measured ones, but small ones can be far off, and in four salts with nearly degenerate d orbitals Fe's Mössbauer splittings were mostly 1.6 to 3 times too large."}, "notes": ["The gradients are for atoms at rest. Vzz is the tensor's principal value of largest size. A coupling is the size of eQVzz/h, for the isotope's tabulated quadrupole moment Q (Stone, IAEA, INDC(NDS)-0833, 2021, and for Bi arXiv:2503.19488). The gradients are calculated with harder PAW data than usual, which can change the gradients at elements other than Bi by about a tenth.", "Spin–orbit coupling is left out, which can move the gradients at and beside Bi and Te. In our tests it moved some heavy elements' by next to nothing, and Bi's in Bi₂Se₃ by over half.", "The remaining notes are on the crystal's structure and ground state.", "In a compound of low-spin Fe, Co or Ni without moments, the gap in r²SCAN+U can be too wide as well as too narrow.", "With spin–orbit coupling a gap in r²SCAN+U is usually too narrow, so it needn't be nearer the real one than the gap without."], "values": {"sites": {"Bi": {"Vzz_1e21_V_per_m2": -15.2, "asymmetry": 0.0, "Vzz_axis": "along c", "isotope": "209Bi", "quadrupole_coupling_size_MHz": 156, "highest_NQR_line_MHz": 25.9}, "Co": {"Vzz_1e21_V_per_m2": -0.26, "asymmetry": 0.0, "isotope": "59Co", "quadrupole_coupling_size_MHz": 2.62, "highest_NQR_line_MHz": 0.562}, "Te": {"Vzz_1e21_V_per_m2": 4.77, "asymmetry": 0.0}, "O": {"Vzz_1e21_V_per_m2": -11.0, "asymmetry": 0.65, "isotope": "17O", "quadrupole_coupling_size_MHz": 6.84, "highest_NQR_line_MHz": 1.92}}}, "structure": {"cell": {"a": 5.06, "c": 10.075}, "sites": [["Bi", "2b", 0, 0, 0], ["Co", "2c", "1/3", "2/3", 0.25], ["Te", "2d", "2/3", "1/3", 0.25], ["O", "12i", 0.0029, 0.3726, 0.1442]], "relaxed_in": "r²SCAN+U (U = 2.3 eV on Co)", "starting_structure": "a calculated one from the Alexandria database"}, "ground_state": {"method": "r²SCAN+U", "program": "dft", "energy_above_hull_meV_per_atom": 0, "magnetic_order": "none"}, "notes_on_the_results": {"notes": ["By Löwdin's projections, Bi's p orbital along the axis of Vzz holds 0.51 electrons, and the two across it 0.45 each on average. These counts move charge from anions to cations, so they compare only between sites with like neighbours, and to about 0.03 electron. In our tests an imbalance of under 0.2 electron followed the gradient poorly."]}, "run_times": {"this_property": ["r²SCAN+U single point with electric field gradients (18 atoms, 256 k-points, 800 eV cutoff): 54 s on 4 vCPUs (AMD EPYC).", "r²SCAN+U single point (18 atoms, 256 k-points): 28 s on 4 vCPUs (AMD EPYC).", "Together these used 5.5 vCPU-minutes."]}}